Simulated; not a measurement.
{"formula": "SrSnO3", "space_group": "P2_1/m", "property": "electric field gradients and quadrupole couplings", "method": {"name": "r²SCAN", "program": "dft", "known_error": "In our tests on 74 crystals, 83 quadrupole couplings of various elements lay typically 10% from the measured ones, and within 25% four times in five, though small ones can be far off."}, "notes": ["The gradients are for atoms at rest. Vzz is the tensor's principal value of largest size. A coupling is the size of eQVzz/h, for the isotope's tabulated quadrupole moment Q (Stone, IAEA, INDC(NDS)-0833, 2021). A site's number counts its element's sites in the structure's order.", "Spin–orbit coupling is left out, which can move the gradients at and beside Sn. In our tests it moved some heavy elements' by next to nothing, and Bi's in Bi₂Se₃ by over half.", "The remaining notes are on the crystal's structure and ground state.", "The gap in r²SCAN is typically 20 to 30% too narrow, by our tests."], "caution": "Some of these results are doubtful; see the notes after them.", "structure": {"cell": {"a": 6.241, "b": 4.105, "c": 6.82, "beta": 107.34}, "sites": [["Sr", "2e", 0.0071, 0.25, 0.2433], ["Sn", "2e", 0.4957, 0.25, 0.6865], ["O", "2e", 0.1807, 0.25, 0.6664], ["O", "2e", 0.4782, 0.25, 0.3768], ["O", "2e", 0.7948, 0.25, 0.8775]], "relaxed_in": "r²SCAN", "starting_structure": "a calculated one from the Open Quantum Materials Database"}, "values": {"sites": {"Sr": {"Vzz_1e21_V_per_m2": 4.25, "asymmetry": 0.89, "isotope": "87Sr", "quadrupole_coupling_size_MHz": 31.3, "highest_NQR_line_MHz": 4.87}, "Sn": {"Vzz_1e21_V_per_m2": -24.3, "asymmetry": 0.01}, "O1": {"Vzz_1e21_V_per_m2": 10.4, "asymmetry": 0.15, "Vzz_axis": "towards a neighbouring Sn", "isotope": "17O", "quadrupole_coupling_size_MHz": 6.42, "highest_NQR_line_MHz": 1.92}, "O2": {"Vzz_1e21_V_per_m2": -6.73, "asymmetry": 0.24, "Vzz_axis": "at 86° to its shortest bond (to Sn)", "isotope": "17O", "quadrupole_coupling_size_MHz": 4.17, "highest_NQR_line_MHz": 1.24}, "O3": {"Vzz_1e21_V_per_m2": 10.1, "asymmetry": 0.29, "Vzz_axis": "towards a neighbouring Sn", "isotope": "17O", "quadrupole_coupling_size_MHz": 6.25, "highest_NQR_line_MHz": 1.85}}}, "measured": ["Measured on SrSnO3 (Pnma): field gradient asymmetry 0.73 (for Sr, by nuclear magnetic resonance).", "Measured on SrSnO3 (Pnma): quadrupole coupling 31.6 MHz (for Sr, for ⁸⁷Sr, by nuclear magnetic resonance)."], "ground_state": {"method": "r²SCAN", "program": "dft", "energy_above_hull_meV_per_atom": 153, "magnetic_order": "none"}, "notes_on_the_results": {"notes": ["By Löwdin's projections, O1's p orbital along the axis of Vzz holds 1.50 electrons, and the two across it 1.77 each on average; O2's p orbital along the axis of Vzz holds 1.82 electrons, and the two across it 1.63 each on average; O3's p orbital along the axis of Vzz holds 1.50 electrons, and the two across it 1.76 each on average. These counts move charge from anions to cations, so they compare only between sites with like neighbours, and to about 0.03 electron. In our tests such counts followed large changes of a gradient, but not always those of about 10%.", "Where the asymmetry is near 1, Vzz's sign and axis say little.", "The remaining notes are on the crystal's structure and ground state.", "The crystal lies 153 meV per atom above another structure of this formula, a measured one (COD 9014162) in space group Pnma."]}, "run_times": {"this_property": ["r²SCAN single point with electric field gradients (10 atoms, 240 k-points): 20 s on 4 vCPUs (Intel Xeon).", "r²SCAN single point (10 atoms, 240 k-points): 22 s on 4 vCPUs (Intel Xeon).", "Together these used 2.8 vCPU-minutes."]}}